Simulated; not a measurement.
{"formula": "Ba2SnTeS5", "space_group": "Cmc2_1", "property": "relaxed structure and formation energy", "method": {"name": "r²SCAN+rVV10", "program": "dft"}, "notes": ["A learned potential took the relaxation's first steps, and DFT finished it. No distortion of lower symmetry was looked for, except any that an order of spins or orbitals brings, so the crystal may be unstable against one.", "The values with spin–orbit coupling rest on a further run, with no atom moved. All the others leave it out.", "The hull is built from a list of measured and predicted phases of these elements, in the same method. Most of those were relaxed by a learned potential and then loosely by DFT, which in a few left the potential's cell as it was.", "The states at the Fermi level are averaged over about 0.1 eV.", "A label such as Ba1 counts that element's sites, in the structure's order.", "The formation energy is relative to bcc Ba, grey Sn, trigonal Te and orthorhombic S₈.", "Our list of phases has no other structure of this formula, so none was compared."], "values": {"formation_energy_eV_per_atom": -1.258, "energy_above_hull_meV_per_atom": 90, "cohesive_energy_eV_per_atom": 4.12, "band_gap_eV": 0.0, "states_at_fermi_level_per_eV_per_atom": 0.11, "unenhanced_sommerfeld_coefficient_mJ_per_K2_per_mol_of_atoms": 0.26, "density_g_per_cm3": 4.51, "volume_Å3_per_atom": 27.88, "magnetic_order": "none", "formation_energy_with_spin_orbit_eV_per_atom": -1.255, "band_gap_with_spin_orbit_eV": 0.0, "states_at_fermi_level_with_spin_orbit_per_eV_per_atom": 0.11, "dimensions_of_bonding": 3, "is_polar": true, "nearest_neighbours_Å": {"Te–S": 2.41, "Sn–S": 2.44, "Ba–S": 3.18}, "neighbours": {"Ba1": "8 S at 3.23 to 3.31 Å", "Ba2": "8 S at 3.18 to 3.69 Å and 1 Te at 3.76 Å [2 more Te at 4.41 Å]", "Sn": "4 S (1 at 2.44, 1 at 2.45 and 2 at 2.53 Å) [SnS₄, with angles of 94, 103, 110 and 130°]", "Te": "3 S (1 at 2.41 and 2 at 2.58 Å) and 1 Ba at 3.76 Å", "S1": "2 Sn at 2.53 Å (130° apart) and 2 Ba at 3.28 and 3.69 Å", "S2": "2 Te at 2.58 Å (126° apart) and 3 Ba (1 at 3.24 and 2 at 3.52 Å)", "S3": "1 Sn at 2.44 Å and 3 Ba (1 at 3.19 and 2 at 3.23 Å)", "S4": "1 Te at 2.41 Å and 4 Ba (2 at 3.28 and 2 at 3.29 Å)", "S5": "1 Sn at 2.45 Å and 4 Ba (2 at 3.18 and 2 at 3.31 Å)"}, "shortest_distances_of_other_pairs_Å": {"Ba–Sn": 3.9}, "lowest_mixture_of_other_formulas": [{"formula": "Ba2SnS4", "space_group": "P2_1/c", "share_of_atoms": 0.389, "formation_energy_eV_per_atom": -1.707, "structure_is_from": "the Materials Project"}, {"formula": "BaSnS3", "space_group": "Pnma", "share_of_atoms": 0.278, "formation_energy_eV_per_atom": -1.373, "structure_is_from": "the Materials Project"}, {"formula": "BaTeS3", "space_group": "Pnma", "share_of_atoms": 0.278, "formation_energy_eV_per_atom": -1.089, "structure_is_from": "the Materials Project"}, {"formula": "Te", "share_of_atoms": 0.056}], "energy_above_that_mixture_meV_per_atom": 90}, "structure": {"cell": {"a": 4.601, "b": 17.375, "c": 12.555}, "sites": [["Ba", "4a", 0, 0.1064, 0], ["Ba", "4a", 0, 0.1376, 0.3642], ["Sn", "4a", 0, 0.4448, 0.2589], ["Te", "4a", 0, 0.2159, 0.6433], ["S", "4a", 0, 0.029, 0.6823], ["S", "4a", 0, 0.2893, 0.0509], ["S", "4a", 0, 0.3208, 0.3507], ["S", "4a", 0, 0.3524, 0.6783], ["S", "4a", 0, 0.481, 0.9249]], "relaxed_in": "r²SCAN+rVV10", "before_relaxation": {"source": "a calculated one from the Alexandria database", "space_group": "Cmc2_1", "cell": {"a": 4.637, "b": 17.57, "c": 13.008}, "sites": [["Ba", "4a", 0, 0.1057, 0], ["Ba", "4a", 0, 0.1405, 0.3554], ["Sn", "4a", 0, 0.4443, 0.2603], ["Te", "4a", 0, 0.2152, 0.6353], ["S", "4a", 0, 0.0288, 0.6812], ["S", "4a", 0, 0.2893, 0.0498], ["S", "4a", 0, 0.323, 0.3524], ["S", "4a", 0, 0.3514, 0.6739], ["S", "4a", 0, 0.478, 0.918]]}}, "notes_on_the_results": {"notes": ["Through its 8 S, Ba1 shares faces with 3 Ba, edges with 3 Ba, 2 Sn and 2 Te, and corners with 4 Ba and 2 Sn. Through its 8 S, Ba2 shares faces with 3 Ba, edges with 3 Ba, 2 Sn and 1 Te, and corners with 4 Ba, 1 Sn and 4 Te. Through its 4 S, Sn shares edges with 4 Ba, and corners with 3 Ba and 2 Sn (Sn–S–Sn 130°). Through its 3 S, Te shares edges with 3 Ba, and corners with 4 Ba and 2 Te (Te–S–Te 126°).", "The relaxation ended with a net 0.12 μB in its cell of 18 atoms, which counts as only a trace, so the final run had no spin."], "on_the_method": {"known_error": "On compounds with a large volume per atom in our tests, it missed measured formation enthalpies by 0.06 eV per atom and volumes by 1.7% on average. Its competing phases and elements may have used any of our builds. Put on one zero, their energies agreed within 0.13 meV per atom in nine of ten, but about one magnetic run in fifty ended in another state."}}, "run_times": {"relaxation_and_ground_state": ["The learned potential PET-MAD, first guess at the structure, which DFT may not use (18 atoms): 14 s on 4 vCPUs (AMD EPYC).", "r²SCAN+rVV10 single point (18 atoms, 24 k-points, spin-polarised): 25 s on 4 vCPUs (AMD EPYC).", "r²SCAN+rVV10 single point, 3 runs (18 atoms): from 14 s (80 k-points, spin-polarised, light settings) to 20 s (180 k-points) on 16 vCPUs, summing to 52 s.", "r²SCAN+rVV10 relaxation, 2 runs (18 atoms, 96 k-points, spin-polarised, 9 steps): 94 to 95 s each on 16 vCPUs (AMD EPYC).", "r²SCAN+rVV10 single point with band energies (18 atoms, 120 k-points, bands at 99 k-points): 55 s on 16 vCPUs (Intel Xeon).", "r²SCAN+rVV10 single point with density of states (18 atoms, 60 k-points, 480-point k-mesh for the density of states): 30 s on 16 vCPUs (AMD EPYC).", "r²SCAN+rVV10+SOC single point with density of states (18 atoms, 60 k-points, 480-point k-mesh for the density of states): 83 s on 16 vCPUs (AMD EPYC).", "Together these used 1.9 vCPU-hours."]}}